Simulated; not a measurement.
{"step": "Al(N(CH3)2)* + H* → Al* + HN(CH3)2*", "face": "Al₃Sc(111)", "about": "Part of a network of reactions for the thermal atomic layer deposition of Al3Sc on itself. The slab was cut from the crystal at rev-vdW-DF2's lattice (a = 4.094 Å), and is 7.3 Å thick, with its lowest 50% of atoms held and Al and Sc outermost. In rev-vdW-DF2 it had the lowest surface energy of 9 endings of 5 low-index faces that aren't polar, each in its smallest cell, at chemical potentials midway between those of the film's equilibria with its two neighbouring solids. In rev-vdW-DF2's tests of this slab with Cl, CO and an adatom, a finer k-mesh than the energies' moved an energy of adsorption by up to 0.03 eV (2.3%), a wider cell (where the site was the same) by 0.04 eV (2.8%), and more held layers by 0.11 eV (7.6%), where the percentages are of those energies' mean size.", "method": "Plane-wave PAW DFT in our DFT code. rev-vdW-DF2 made the structures and vibrations, from starts that learned potentials proposed, and r²SCAN+rVV10, optB88-vdW and RPBE are single points on those structures. optB88-vdW is close kin to rev-vdW-DF2, so their agreement shows little, and RPBE has no dispersion, so it binds large fragments too weakly. A star marks what is adsorbed. Each fragment is alone in its cell on a clean face, where a film that grows is crowded and rough. Energies are electronic, with no zero-point energy unless they say so. The slab is Al48Sc16, with its lowest 32 atoms held, in a cell of 1.16 nm² by 25 Å, with a dipole correction. Its k-mesh is 2×2 shifted for structures and 3×3 shifted for energies, which are extrapolated from a Gaussian smearing of 0.2 eV. Each energy had a search for lower electronic states. rev-vdW-DF2's also tested for a magnet, and the other methods have spin only where it found one. Wavenumbers are with the slab held still, so by the reduced mass the stretch of a bond to one of its atoms is too low, by up to about half where that atom is much the lighter. Reactants and products are each at their lowest found, and apart, from runs that aren't among those timed here. Atoms count as bonded within 1.22 times the sum of their covalent radii plus 0.1 Å, and hollows of different stacking aren't told apart.", "search": "The learned potential PET-MAD began 18 scans and 40 guesses with the bonds half made, and refined the lowest, which it also tried at 24 other places. Another learned potential climbed from 32 copies of the lowest tops. DFT tried 3 of the lowest paths, and a lower one may exist. Moves between sites and conformers are taken to be faster than the step. One calculator jumped between all these structures, which is the likely cause of any warning on its trajectory's energy.", "known_errors": ["Against 15 barriers of small molecules on Ru, Rh, Ir and NiAl, derived from measurements (three are those of functionals that match molecular beams, one of them RPBE), the mean absolute error was 0.41 eV (46% of the mean size) in rev-vdW-DF2, 0.50 (55%) in r²SCAN+rVV10, 0.35 (39%) in optB88-vdW and 0.16 (18%) in RPBE. On average rev-vdW-DF2 put the 7 from the gas 0.56 eV (77%) too low, the 5 splittings on the surface 0.29 eV (31%) too low and the 3 recombinations 0.28 eV (22%) too high. In rev-vdW-DF2, 29 differences between them of over 0.2 eV (0.87 on average) were 58% off, and 86% had the right sign. So rev-vdW-DF2 missed our pass mark (0.2 eV and 25%, with differences under 50% off and 85% right in sign). RPBE met it. Trends between faces are barely tested. No measured case had a halogen, a precursor or a large ligand, or was on Mo or a silicide.", "In all 26 whole reactions that were checked against tabulated enthalpies (of metal halides, carbonyls and RuO₄), all four methods put the way from the gaseous precursor to the film too far uphill, by a mean 1.6 to 1.9 eV a molecule (47% to 57% of the mean size). Their spread doesn't show this error, and how it's shared among the steps is unknown.", "A random 162 steps were searched again on PET-MAD alone, about three times as hard and from another seed. In rev-vdW-DF2 its top was over 0.1 eV lower (about 14% of a typical barrier) in 24, and that much higher in 11. Only 10 of the lower ones were converged saddles that lead to the products, and those were at most 0.5 eV lower.", "As a test of the program alone, VASP made r²SCAN+rVV10 single points on the same structures for 1099 steps of smaller fragments without spin. Its barriers differed from our DFT code's by a mean 0.004 eV (0.6% of their mean size), and by at most 0.03."], "outcome": "The top is a saddle that was converged on DFT's forces, with a negative curvature along its mode. DFT relaxations from its two sides gave the structures before and after it. Those could stop at 0.05 eV/Å, so either may be a shelf and no true minimum. It's the highest point of a path of several stages, not all of which DFT followed.", "reaction_energy_eV": {"rev-vdW-DF2": 0.07, "r²SCAN+rVV10": 0.14, "optB88-vdW": 0.1, "RPBE": 0.3, "range": "0.23 eV, 151% of their mean size (0.07 eV without RPBE)", "signs": "agree"}, "in_rev-vdW-DF2": {"apart": {"Al(N(CH3)2)*": "Al to 3 Al", "H*": "H to 2 Al and 1 Sc", "Al*": "Al to 3 Al", "HN(CH3)2*": "N to 1 Sc"}, "along_the_path": {"before": {"eV_against_the_top_on_the_structures_mesh": -1.25, "parting_Al1–N6_Å": 1.79, "forming_N6–H11_Å": 4.02, "bonded": "Al to 3 Al; H to 2 Al and 1 Sc"}, "top": {"eV_against_the_top_on_the_structures_mesh": 0.0, "parting_Al1–N6_Å": 1.9, "forming_N6–H11_Å": 1.55, "bonded": "Al to 3 Al; H to 1 Al"}, "after": {"eV_against_the_top_on_the_structures_mesh": -1.03, "parting_Al1–N6_Å": 2.03, "forming_N6–H11_Å": 1.03, "bonded": "Al to 3 Al"}}, "at_the_top": {"bonds_to_the_slab_Å": {"Al1–Al(s)": [2.52, 2.54, 2.65], "H11–Al(s)": [2.02]}, "own_bonds_Å": {"Al1–N6": 1.9, "C2–N6": 1.46, "N6–C7": 1.46}, "bader_charge_e": "not given, as its basins were doubtful", "work_function_eV": {"clean": 4.43, "with_it": 3.66}, "largest_move_of_a_slab_atom_Å": 0.32, "wavenumbers_cm-1": "1187i 54 70 82 125 159 169 207 210 259 279 368 570 832 868 916 1035 1074 1127 1148 1223 1386 1410 1422 1434 1438 1456 2892 2897 2944 2951 2977 2978", "structure_Å": "Al1 0.00 0.00 1.61; C2 1.60 -1.32 3.69; H3 1.37 -2.19 3.05; H4 2.67 -1.37 3.96; H5 1.01 -1.40 4.62; N6 1.31 -0.09 2.97; C7 1.76 1.11 3.68; H8 1.19 1.26 4.62; H9 1.61 2.00 3.05; H10 2.83 1.03 3.94; H11 2.02 -0.19 1.60; Al(s) 0.06 1.82 -0.15; Al(s) 1.65 -1.06 -0.18; Al(s) -1.58 -1.11 -0.04"}}, "run_times": ["a search for a fragment's poses with the learned potential PET-MAD (74 atoms): 579 s on 16 vCPUs (AMD EPYC).", "a search for a step's saddles with the learned potential PET-MAD (75 atoms): 1,413 s on 16 vCPUs (AMD EPYC).", "rev-vdW-DF2 search for a saddle and its ends in our DFT code, with the learned potential PET-MAD choosing the steps, 2 runs (75 atoms): 294 to 4,165 s each on 16 vCPUs (AMD EPYC, Intel Xeon).", "rev-vdW-DF2 relaxation of a slab in our DFT code (64 atoms): 17 s on 16 vCPUs (AMD EPYC).", "rev-vdW-DF2 single point on a slab in our DFT code, with a search for lower electronic states, 3 runs (64 to 75 atoms): 14 to 135 s each on 16 vCPUs (AMD EPYC).", "r²SCAN+rVV10 single point on a slab in our DFT code, with a search for lower electronic states, 2 runs (64 to 75 atoms): 59 to 87 s each on 16 vCPUs (AMD EPYC).", "optB88-vdW single point on a slab in our DFT code, with a search for lower electronic states, 2 runs (64 to 75 atoms): 23 to 28 s each on 16 vCPUs (AMD EPYC).", "RPBE single point on a slab in our DFT code, with a search for lower electronic states, 2 runs (64 to 75 atoms): 12 to 33 s each on 16 vCPUs (AMD EPYC).", "searches for saddles and their ends with a learned potential, and not DFT (75 atoms): 26 s on one shared H100.", "rev-vdW-DF2 force constants of an adsorbate by finite differences in our DFT code, 2 runs (75 atoms): 254 to 278 s each on 16 vCPUs (AMD EPYC)."]}